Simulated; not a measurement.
{"material": "MoTe₂ on PtS₂", "family": "stacked monolayers of transition-metal dichalcogenides", "design": {"first": "PtS2", "second": "MoTe2"}, "what": "The band offsets of one monolayer on another. The barrier for an electron is the second sheet's conduction edge less the first's, and for a hole the first's valence edge less the second's. Where a sheet's two faces are of different elements, the one named last faces the other sheet. A polar sheet's free structure may be given either way up. No sheet's stability was tested. Structures are Cartesian, in Å.", "method": "Each free sheet is relaxed in r²SCAN+rVV10 within its structure type, after a rough relaxation in PBEsol. Its band edges against the vacuum are HSE06's, with r²SCAN's shift by spin–orbit coupling. A slightly strained common cell, relaxed in r²SCAN+rVV10, adds the dipole that joining makes. It stands for a twisted or incommensurate stack, on which the spacing and binding depend. The sheets' mixing of states and screening of each other are left out, as are excitons, and an alloy is one ordered cell. All is in VASP, without spin polarisation.", "check_against_measurements": {"summary": "Five measured barriers for electrons, all between dichalcogenides of Mo, W or Pt, were missed by 0.07 eV on average, and the difference between two that share a sheet by 0.13 eV, against 0.29 for predicting no change. Three are differences of excitons' energies that neglect their binding, so are probably too small (Baranowski 2017, Catanzaro 2023, Zhao 2024), one is converted from a valence offset (Li 2021, with Goryca 2019's gaps), and the only one from tunnelling spectra was missed by 0.26 eV (Zhang 2025). No polar sheet, no sheet of Zr, Hf or Pd, and no gap or binding energy was checked.", "properties": {"barrier for electrons": {"bar": "missed, with only five measured junctions and four independent changes, where it asks for six of each (their error in a change was 0.13 eV, against 0.29 for predicting none)", "least_change_taken_as_resolved": "0.3 eV"}}, "failed": {"barrier for holes": "an error in a change of 1.12 eV, against a bar of 0.35 and 1.07 for predicting no change, mostly through three doubtful measurements among nine"}}, "first": {"name": "PtS2", "formula": "PtS2", "structure_type": "octahedra, like CdI₂", "edges_against_the_facing_vacuum_eV": {"r2SCAN": {"valence": -6.638, "conduction": -4.574}, "HSE06": {"valence": -7.033, "conduction": -4.344}, "HSE06_with_spin_orbit_shift": {"valence": -6.944, "conduction": -4.323}}, "edges_in_this_cell's_zone": ["0.49 Å⁻¹ from Γ", "0.46 Å⁻¹ from Γ"], "gap_eV": 2.621, "least_direct_gap_eV": 2.742, "vacuum_rise_from_far_to_facing_side_eV": -0.0, "before_relaxing": {"symbols": ["S", "Pt", "S"], "cell": [[3.4463, 0.0, 0.0], [-1.72315, 2.984583, 0.0], [0.0, 0.0, 16.719636]], "positions": [[-0.0, 1.989722, 7.0], [0.0, 0.0, 8.359818], [1.72315, 0.994861, 9.719636]]}, "relaxed": {"symbols": ["S", "Pt", "S"], "cell": [[3.526141, 0.0, 0.0], [-1.76307, 3.053728, 0.0], [0.0, 0.0, 16.491463]], "positions": [[-0.0, 2.035818, 7.0], [-0.0, 0.0, 8.245732], [1.76307, 1.017909, 9.491463]]}}, "second": {"name": "MoTe2", "formula": "MoTe2", "structure_type": "trigonal prisms, like MoS₂", "edges_against_the_facing_vacuum_eV": {"r2SCAN": {"valence": -5.036, "conduction": -3.867}, "HSE06": {"valence": -5.216, "conduction": -3.713}, "HSE06_with_spin_orbit_shift": {"valence": -5.084, "conduction": -3.716}}, "edges_in_this_cell's_zone": ["K", "K"], "gap_eV": 1.367, "least_direct_gap_eV": 1.367, "vacuum_rise_from_far_to_facing_side_eV": 0.0, "before_relaxing": {"symbols": ["Te", "Mo", "Te"], "cell": [[3.5894, 0.0, 0.0], [-1.7947, 3.108512, 0.0], [0.0, 0.0, 17.58497]], "positions": [[0.0, 2.072341, 7.0], [0.0, 0.0, 8.792485], [0.0, 2.072341, 10.58497]]}, "relaxed": {"symbols": ["Te", "Mo", "Te"], "cell": [[3.542262, 0.0, 0.0], [-1.771131, 3.067689, 0.0], [0.0, 0.0, 17.591053]], "positions": [[-0.0, 2.045126, 7.0], [-0.0, 0.0, 8.795526], [-0.0, 2.045126, 10.591053]]}}, "alignment": "type II, with electrons in PtS₂ and holes in MoTe₂, 0.96 eV apart", "barriers_from_first_into_second_eV": {"electron": 0.412, "hole": -1.665}, "stack": {"principal_strains": [[0.0023, 0.0023], [-0.0023, -0.0023]], "spacing_A": 3.589, "rigid_binding_meV_per_A2": 16.14, "rise_of_second_sheet_by_the_dipole_eV": -0.195, "before_relaxing": {"symbols": ["S", "Pt", "S", "S", "Pt", "S", "S", "Pt", "S", "S", "Pt", "S", "S", "Pt", "S", "S", "Pt", "S", "S", "Pt", "S", "Te", "Mo", "Te", "Te", "Mo", "Te", "Te", "Mo", "Te", "Te", "Mo", "Te", "Te", "Mo", "Te", "Te", "Mo", "Te", "Te", "Mo", "Te"], "cell": [[9.350642, 0.0, 0.0], [4.675321, 8.097895, 0.0], [0.0, 0.0, 23.574516]], "positions": [[9.350642, 5.398597, 7.0], [8.014836, 6.941053, 8.245732], [7.346933, 5.012983, 9.491463], [3.339515, 4.241755, 7.0], [11.354351, 5.784211, 8.245732], [10.686449, 3.856141, 9.491463], [6.67903, 3.084913, 7.0], [5.343224, 4.627368, 8.245732], [4.675321, 2.699299, 9.491463], [10.018545, 1.928071, 7.0], [8.682739, 3.470526, 8.245732], [8.014837, 1.542457, 9.491463], [4.007418, 0.771229, 7.0], [2.671612, 2.313684, 8.245732], [2.003709, 0.385615, 9.491463], [12.022254, 7.712281, 7.0], [6.011127, 1.156842, 8.245732], [10.018545, 7.326667, 9.491463], [6.011127, 6.555439, 7.0], [0.0, 0.0, 8.245732], [4.007418, 6.169825, 9.491463], [11.664351, 5.182982, 16.574516], [10.996448, 7.111053, 14.77899], [11.664351, 5.182982, 12.983463], [8.324836, 4.02614, 16.574516], [7.656933, 5.954211, 14.77899], [8.324836, 4.02614, 12.983463], [1.645806, 1.712456, 16.574516], [10.328545, 3.640526, 14.77899], [1.645806, 1.712456, 12.983463], [4.985321, 2.869298, 16.574516], [4.317418, 4.797368, 14.77899], [4.985321, 2.869298, 12.983463], [7.656933, 0.555614, 16.574516], [6.98903, 2.483684, 14.77899], [7.656933, 0.555614, 12.983463], [8.992739, 7.496667, 16.574516], [3.649515, 1.326842, 14.77899], [8.992739, 7.496667, 12.983463], [5.653224, 6.339825, 16.574516], [0.31, 0.17, 14.77899], [5.653224, 6.339825, 12.983463]]}, "relaxed": {"symbols": ["S", "Pt", "S", "S", "Pt", "S", "S", "Pt", "S", "S", "Pt", "S", "S", "Pt", "S", "S", "Pt", "S", "S", "Pt", "S", "Te", "Mo", "Te", "Te", "Mo", "Te", "Te", "Mo", "Te", "Te", "Mo", "Te", "Te", "Mo", "Te", "Te", "Mo", "Te", "Te", "Mo", "Te"], "cell": [[9.350642, 0.0, 0.0], [4.675321, 8.097895, 0.0], [0.0, 0.0, 23.673207]], "positions": [[9.351028, 5.399359, 7.001249], [8.014796, 6.940764, 8.245586], [7.345919, 5.014346, 9.487551], [3.339677, 4.24068, 7.0], [11.354261, 5.783701, 8.244686], [10.685196, 3.855546, 9.48973], [6.678858, 3.085699, 7.000278], [5.343069, 4.62798, 8.244504], [4.671833, 2.697657, 9.476918], [10.016547, 1.928325, 7.001253], [8.683126, 3.471251, 8.244274], [8.018227, 1.54758, 9.48451], [4.007701, 0.771207, 7.00055], [2.671089, 2.313376, 8.243528], [2.003919, 0.381899, 9.487912], [12.022105, 7.711007, 7.00198], [6.011462, 1.156898, 8.242883], [10.023454, 7.32512, 9.484565], [6.012307, 6.555723, 7.002738], [8.4e-05, -0.000232, 8.244137], [4.005017, 6.170851, 9.489588], [11.664441, 5.183147, 16.673038], [10.995274, 7.110561, 14.874619], [11.66361, 5.183632, 13.071195], [8.324865, 4.02617, 16.673022], [7.656407, 5.953295, 14.874175], [8.328283, 4.023941, 13.072526], [1.645877, 1.71232, 16.672938], [10.329201, 3.641159, 14.875], [1.644429, 1.717324, 13.073223], [4.985356, 2.869354, 16.673207], [4.3176, 4.799066, 14.874428], [4.988417, 2.87091, 13.083804], [7.657019, 0.5554, 16.672924], [6.990617, 2.482824, 14.875311], [7.65432, 0.550877, 13.076229], [8.992434, 7.496513, 16.673125], [3.648544, 1.327077, 14.875022], [8.988403, 7.496981, 13.076234], [5.653404, 6.339816, 16.672974], [0.310304, 0.169696, 14.873014], [5.655463, 6.339801, 13.071349]]}}, "run_times": ["r²SCAN+rVV10 relaxation of a free sheet in VASP, on 9×9 k-points, 2 runs (3 atoms): 196 to 271 s each on 16 vCPUs (Intel Xeon).", "r²SCAN and HSE06 bands of a free sheet in VASP, on 18×18 k-points, 2 runs (3 atoms): 262 to 285 s each on 16 vCPUs (AMD EPYC, Intel Xeon).", "r²SCAN bands of a free sheet with spin–orbit coupling in VASP, on 36×36 k-points, 2 runs (3 atoms): 313 to 440 s each on 16 vCPUs (AMD EPYC, Intel Xeon).", "r²SCAN+rVV10 search for the stack's spacing in VASP, on 3×3 k-points (42 atoms): 1,925 s on 16 vCPUs (AMD EPYC).", "r²SCAN+rVV10 relaxation of the stack in VASP, on 3×3 k-points (42 atoms): 1,184 s on 16 vCPUs (Intel Xeon).", "r²SCAN+rVV10 energy and dipole of the stack in VASP, on 3×3 k-points (42 atoms): 839 s on 16 vCPUs (AMD EPYC).", "r²SCAN+rVV10 energy and dipole of the stack's lower sheet in VASP, on 3×3 k-points (21 atoms): 308 s on 16 vCPUs (AMD EPYC).", "r²SCAN+rVV10 energy and dipole of the stack's upper sheet in VASP, on 3×3 k-points (21 atoms): 450 s on 16 vCPUs (AMD EPYC)."]}